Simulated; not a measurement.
{"formula": "Rb2NaCoH6", "space_group": "Fm-3m", "property": "orbital make-up of the electronic states", "method": {"name": "r²SCAN, with Löwdin's projections of the states", "program": "our DFT code", "known_error": "In our tests on 61 crystals, our DFT code and VASP agreed within 0.05 eV on a centre and 1 point on a share nine times in ten, but another choice of orbitals often changes a share by 10 to 60% of itself, and typically moves a centre by 0.1 eV, or by 0.3 for an early metal's d and 0.7 for a metal's p."}, "notes": ["Our DFT code projects the states on free atoms' orbitals, made orthogonal by Löwdin's method, and our own script averages over energy, so counts and shares are approximate.", "A shell's centre is the mean energy of the middle 80% of its filled states, over all its element's atoms, and its marks are the means around their 10% and 90% points. Its count includes its share of the bonds, so a formally empty shell has one too.", "Energies are from the valence-band top, and states are counted down to −12 eV, or −17 for Rb 4p. A shell may have gaps between its marks, so its centre is a mean and needn't be a level. Weight in a distant band can pull a mark far out, and the centre too.", "The shares of the highest filled and the lowest empty state are means over any states that are degenerate with them. Those within 0.3 eV can differ, since a flatter band nearby can outweigh that state.", "These states are calculated without spin–orbit coupling, which would split Rb 4p.", "The remaining notes are on the crystal's structure and ground state.", "The gap in r²SCAN is typically 20 to 30% too narrow, by our tests."], "caution": "Some of these results are doubtful; see the notes after them.", "structure": {"cell": {"a": 8.12}, "sites": [["Rb", "8c", 0.25, 0.25, 0.25], ["Na", "4a", 0, 0, 0], ["Co", "4b", 0.5, 0.5, 0.5], ["H", "24e", 0.3055, 0, 0]], "relaxed_in": "r²SCAN", "starting_structure": "a calculated one from the Alexandria database"}, "values": {"filled_shells": {"Rb 4p": {"electrons_per_atom": 6.0, "centre_eV": -10.52, "lower_mark_eV": -10.8, "upper_mark_eV": -10.3}, "Co 3d": {"electrons_per_atom": 7.9, "centre_eV": -0.53, "lower_mark_eV": -2.7, "upper_mark_eV": 0.0}, "H 1s": {"electrons_per_atom": 1.4, "centre_eV": -2.41, "lower_mark_eV": -4.9, "upper_mark_eV": -1.7}}, "shares_within_0.3_eV_of_the_valence_band_top_percent": {"Co 3d": 98, "the rest": 2}, "shares_within_0.3_eV_of_the_conduction_band_bottom_percent": {"Co 3d": 41, "H 1s": 15, "the rest": 45}, "shares_of_the_highest_filled_state_percent": {"Co 3d": 99, "the rest": 1}, "shares_of_the_lowest_empty_state_percent": {"Co 3d": 43, "H 1s": 10, "the rest": 47}}, "ground_state": {"method": "r²SCAN", "program": "our DFT code", "energy_above_hull_meV_per_atom": 23, "magnetic_order": "none"}, "notes_on_the_results": {"notes": ["The highest energy at which Rb 4p holds most of the states is −10.23 eV, and the next band begins 4.40 eV above that.", "The rest of the states lies in shells that aren't named, such as most elements' outer s, or in no orbital, as between the atoms. At the conduction-band bottom it is so large that the named shells are a poor description. Most metals' empty p shells aren't projected on, so their neighbours' counts and shares take in part of that weight."]}, "run_times": {"this_property": ["Our DFT code, r²SCAN single point with density of states (10 atoms, 6×6×6 k-mesh, 12×12×12 k-mesh for the density of states): 5 s on 16 vCPUs (Intel Xeon)."]}}